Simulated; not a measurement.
{"formula": "SrMg", "space_group": "C2/m", "property": "electric field gradients and quadrupole couplings", "method": {"name": "r²SCAN", "program": "dft", "known_error": "In our tests on 74 crystals, 83 quadrupole couplings of various elements lay typically 10% from the measured ones, and within 25% four times in five, though small ones can be far off."}, "notes": ["The gradients are for atoms at rest. Vzz is the tensor's principal value of largest size. A coupling is the size of eQVzz/h, for the isotope's tabulated quadrupole moment Q (Stone, IAEA, INDC(NDS)-0833, 2021)."], "caution": "Some of these results are doubtful; see the notes after them.", "values": {"sites": {"Sr": {"Vzz_1e21_V_per_m2": -1.23, "asymmetry": 0.02, "isotope": "87Sr", "quadrupole_coupling_size_MHz": 9.1, "highest_NQR_line_MHz": 1.52}, "Mg": {"Vzz_1e21_V_per_m2": -0.21, "asymmetry": 0.92, "Vzz_axis": "at 40° to its shortest bond (to Mg)", "isotope": "25Mg", "quadrupole_coupling_size_MHz": 1.03, "highest_NQR_line_MHz": 0.275}}}, "structure": {"cell": {"a": 13.232, "b": 3.976, "c": 6.094, "beta": 112.66}, "sites": [["Sr", "4i", 0.1017, 0, 0.3341], ["Mg", "4i", 0.3447, 0, 0.1207]], "relaxed_in": "r²SCAN", "starting_structure": "a calculated one from the Materials Project"}, "ground_state": {"method": "r²SCAN", "program": "dft", "energy_above_hull_meV_per_atom": 65, "magnetic_order": "none"}, "notes_on_the_results": {"notes": ["At Sr, a coarser mesh of k-points may change the gradient by up to a quarter, or by 0.04 × 10²¹ V/m² where it is small.", "Where the asymmetry is near 1, Vzz's sign and axis say little.", "The remaining notes are on the crystal's structure and ground state.", "Another structure of this formula, in space group Pm-3m, lies 28 meV per atom below the crystal."]}, "run_times": {"this_property": ["r²SCAN single point with electric field gradients, 2 runs (4 atoms): 10 s (3,000 k-points) and 55 s (8,208 k-points) on 16 vCPUs."]}}